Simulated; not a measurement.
{"formula": "WMoTe2Se2", "space_group": "P-6m2", "property": "electronic permittivity and Born charges", "method": {"name": "HSE06 perturbation theory, with the ions held, on the structure from r²SCAN+rVV10", "program": "dft", "known_error": "In our tests of HSE06 on 19 crystals without moments, the electronic permittivity was typically 2% from the measured one, and at worst 35% too low."}, "notes": ["The indices and the reflectance, at normal incidence, hold well below the gap and above the vibrations, and the polarisability is by Clausius and Mossotti's relation. A single permittivity is a mean over directions, and the single index and the reflectance follow from the mean electronic permittivity. The principal indices are listed lowest first, and the birefringence is their spread.", "Tensors have x along a and y in the plane of a and b, and a Born tensor is that of the atom at its site's listed position, with a row for each direction of the field.", "The structure's stability wasn't tested in HSE06.", "The values leave out spin–orbit coupling.", "The remaining notes are on the crystal's structure and ground state.", "Without spin–orbit coupling, a narrow gap in r²SCAN+rVV10 of a compound of Sb, Te, Hg or Tl can be too wide as well as too narrow.", "With spin–orbit coupling a gap in r²SCAN+rVV10 is usually too narrow, so it needn't be nearer the real one than the gap without."], "caution": "Some of these results are doubtful; see the notes after them.", "values": {"electronic_permittivity": 13.4, "refractive_index": 3.66, "principal_refractive_indices": [2.656, 4.074, 4.074], "birefringence": 1.418, "reflectance_below_the_gap": 0.326, "electronic_polarisability_Å3_per_formula_unit": 26.6, "electronic_permittivity_tensor": [[16.6, 0, 0], [0, 16.6, 0], [0, 0, 7.05]], "born_charges_e": [{"site": "W", "mean": -1.05, "tensor": [[-1.16, 0, 0], [0, -1.16, 0], [0, 0, -0.84]]}, {"site": "Mo", "mean": -2.54, "tensor": [[-3.33, 0, 0], [0, -3.33, 0], [0, 0, -0.96]]}, {"site": "Te", "mean": 1.27, "tensor": [[1.66, 0, 0], [0, 1.66, 0], [0, 0, 0.48]]}, {"site": "Se", "mean": 0.53, "tensor": [[0.58, 0, 0], [0, 0.58, 0], [0, 0, 0.42]]}]}, "structure": {"cell": {"a": 3.412, "c": 13.708}, "sites": [["W", "1a", 0, 0, 0], ["Mo", "1d", "1/3", "2/3", 0.5], ["Te", "2g", 0, 0, 0.3655], ["Se", "2h", "1/3", "2/3", 0.1187]], "relaxed_in": "r²SCAN+rVV10", "starting_structure": "a calculated one from the Alexandria database"}, "ground_state": {"method": "r²SCAN+rVV10", "program": "dft", "energy_above_hull_meV_per_atom": 35, "magnetic_order": "none"}, "notes_on_the_results": {"notes": ["Those differ slightly, which adds to the error of any difference between the runs, and can by itself fail a check.", "The field's k-mesh was a little too coarse. So HSE06's response is corrected by two thirds of the change that r²SCAN shows from that mesh to a converged one, since HSE06's electronic permittivity changed by about that share in our tests. Uncorrected, the mean electronic permittivity is 13.19.", "Where the gap without exact exchange is narrow or closed, as it is here, HSE06's electronic permittivity can be far off."]}, "run_times": {"this_property": ["HSE06 single point (6 atoms, 98 k-points): 22 s on 16 vCPUs (Intel Xeon).", "HSE06 DFPT permittivity and Born charges with their ground state (6 atoms, 98 k-points): 4.1 min on 16 vCPUs (AMD EPYC).", "r²SCAN DFPT permittivity and Born charges with their ground state (6 atoms, 98 k-points): 3.4 min on 4 vCPUs (Intel Xeon).", "r²SCAN DFPT permittivity and Born charges with their ground state (6 atoms, 363 k-points, further k-points of its own for the field's response): 20 s on 16 vCPUs (AMD EPYC).", "Together these used 91 vCPU-minutes."]}}